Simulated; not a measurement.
{"formula": "C6H4Cl2N2O", "space_group": "C2/c", "property": "refractive index and optical absorption", "method": {"name": "r²SCAN+rVV10 by independent particles, moved to HSE06's gap, without excitons, local fields, phonons or spin–orbit coupling", "program": "dft", "known_error": "In our tests on three crystals of molecules or rare-gas atoms the refractive index was 6 to 9% too high, partly because their relaxed cells are denser than the measured ones."}, "notes": ["Local fields, which are strong in a molecule or a molecular ion, would lower the index most along its bonds, and can halve the birefringence, though they hardly changed a carbonate's.", "The onsets rest on HSE06's gap, which is too narrow in such crystals, and leave out excitons, which lower a real edge and so take back much of that error, or reverse it. In our two tests, that gap lay 0.3 and 0.4 eV above the measured edge of absorption.", "Coordinates of k are in the reciprocal axes of the conventional cell.", "The remaining notes are on the crystal's structure and ground state.", "In a crystal of molecules, the gap in r²SCAN+rVV10 was typically 35 to 45% narrower than by G₀W₀ in our tests."], "structure": {"cell": {"a": 28.474, "b": 3.636, "c": 15.022, "beta": 118.07}, "sites": [["C", "8f", 0.0725, 0.2269, 0.0444], ["C", "8f", 0.083, 0.3648, 0.1381], ["C", "8f", 0.1132, 0.2236, 0.0189], ["C", "8f", 0.1336, 0.4959, 0.2027], ["C", "8f", 0.1635, 0.3598, 0.0879], ["C", "8f", 0.2468, -0.0189, 0.8774], ["H", "8f", 0.0336, 0.1248, -0.0088], ["H", "8f", 0.1433, 0.3939, 0.7765], ["H", "8f", 0.2006, 0.2344, -0.0007], ["H", "8f", 0.2432, 0.1582, 0.3098], ["O", "8f", 0.2103, -0.0117, 0.8988], ["N", "8f", 0.1724, 0.4931, 0.1771], ["N", "8f", 0.2052, 0.3583, 0.0645], ["Cl", "8f", 0.033, 0.3736, 0.1726], ["Cl", "8f", 0.101, 0.0544, 0.903]], "relaxed_in": "r²SCAN+rVV10", "starting_structure": "a measured one from the Crystallography Open Database"}, "values": {"refractive_index_at_long_wavelengths": 1.86, "electronic_permittivity": 3.44, "refractive_index_at_589_nm": 1.92, "refractive_index_at_589_nm_by_polarisation": {"along b": 1.63, "at 44° from c": 1.88, "at 16° from a": 2.2}, "birefringence_at_long_wavelengths": 0.491, "birefringence_at_589_nm": 0.568, "abbe_number": 18, "onset_of_direct_absorption_at_1_per_μm_eV": 4.09, "onset_above_band_gap_eV": 0.26, "onset_of_direct_absorption_at_10_per_μm_eV": 4.12, "direct_absorption_at_589_nm_per_μm": 0, "efficiency_of_an_ideal_solar_cell_0.5_μm_thick_by_direct_absorption_percent": 0.0}, "ground_state": {"method": "r²SCAN+rVV10", "program": "dft", "energy_above_hull_meV_per_atom": 250, "magnetic_order": "none"}, "notes_on_the_results": {"notes": ["Every transition is moved up by 0.82 eV, which makes the least direct gap 4.09 eV, as in HSE06. The band gap in HSE06 is 3.84 eV, and without phonons nothing is absorbed between the two.", "The transition across r²SCAN+rVV10's least direct gap, at the zone-boundary point k = (1, 0, 0), is weak: its Kane energy 2|p|²/m is 0.93 eV, as a mean over polarisations. Several states lie at each end, and the Kane energy is summed over those at one end. The first transition at that point whose mean Kane energy is 1 eV or more lies 0.64 eV higher. But absorption is strong just above that gap, so the transition across the least direct gap doesn't describe the edge.", "Some polarisation reaches 1 per μm at 4.09 eV, and at 4.19 eV all of them do, a spread of 0.10 eV. The first polarisation lies at 29° from a and the last at 58° from a, 87° apart.", "Up to 11 eV, the mean ε₂, smoothed by 0.1 eV, has peaks of 4.6 at 5.0 eV, 1.2 at 5.7 eV, 4.7 at 6.3 eV and 2.7 at 7.7 eV.", "The remaining notes are on the crystal's structure and ground state.", "Its volume ends 7% smaller than in the measured structure from which it began. The calculation leaves out thermal and zero-point expansion."]}, "run_times": {"this_property": ["HSE06 single point with band energies (60 atoms, 15 k-points, bands at 5 k-points): 59 s on 32 vCPUs (AMD EPYC).", "r²SCAN+rVV10 single point with independent-particle optics (60 atoms, 40 k-points, 20-point k-mesh for the optics, 273 bands, k·p interpolation between the k-points): 27 s on 16 vCPUs (AMD EPYC).", "r²SCAN+rVV10 single point with independent-particle optics (60 atoms, 40 k-points, 1 k-point for the optics, 88 empty bands): 41 s on 16 vCPUs (Intel Xeon).", "Together these used 50 vCPU-minutes."]}}